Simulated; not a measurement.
{"material": "amorphous Ti₄₇La₂₀Al₁₈Nb₁₅ oxide", "nominal_atomic_percent": {"Al": 6.24, "La": 6.93, "Nb": 5.2, "O": 65.34, "Ti": 16.29}, "how_its_cells_were_made": "The learned potential PET-MAD-S 1.6 cooled 6 melts of about 98 atoms (starting temperature 2800 to 3500 K) at 61 to 77 K/ps, with its pressure corrected to DFT's, to 45% of their starting temperature, and then to 300 K in a few ps. VASP, in r²SCAN+rVV10 without spin, then relaxed each glass's atoms and volume at 0 K. Springs kept the hot anions from pairing. So fast a quench leaves more disorder than a real glass has, and the composition may really crystallise or unmix.", "cells": 6, "density": {"method": "The volume that VASP's r²SCAN+rVV10 gave after the learned potential's quench.", "known_error": "It was 4% from the measured density (root mean square) in 45 oxide glasses and dense films.", "g_per_cm3": 4.48}, "thermal_conductivity": {"method": "Calculated by the harmonic theory of Allen and Feldman, in r²SCAN+rVV10 without spin, by our plane-wave PAW DFT code. That relaxed each cell's atoms again at its volume, to 0.003 eV/Å, and found its force constants by perturbation theory, at 500 eV and Γ. They were interpolated to 4×4×4 wavevectors, with the long-ranged forces of the Born charges. A mode's diffusivity sums its couplings to the others by the heat flux, and we gave that sum's delta function a Gaussian's standard deviation of 1.2 meV, which is four spacings of the lower half of the modes. The modes have Bose–Einstein statistics, and the structure is frozen at every temperature. Anharmonicity, the long free paths of sound waves, any electrons' heat and a film's interfaces are left out.", "known_error": "It usually reads low, and it failed its check on films. For about 55 bulk oxide glasses at room temperature, it gave a median 0.8 of the measured value, and 0.65 to 1.1 for eight in ten. About a quarter of those were measured as diffusivities, which we multiplied by our own heat capacities. For 19 oxide and nitride films the median was 0.8 too, but that range was 0.5 to 1.6, and it predicted the changes between one laboratory's films no better than assuming none. In–Zn and In–Ga–Zn oxides read 0.45 to 0.75, and no oxide of Hf or Zr could be checked. Other temperatures are nearly unchecked, and the cold values can be much lower still, as Si₃N₄'s was at 100 K.", "numerical_tests": "In tests on three to fourteen oxide cells each, other k-points, a higher cutoff or HSE06 moved the value at 300 K by under 2%. Twice the atoms moved Al₂O₃'s by 2%, and SiO₂'s by −1 ± 8%. VASP's force constants, with our own sum, agreed within 3% in two cells.", "at_300_k_w_per_m_k": 0.903, "its_standard_error_over_the_cells": 0.01, "by_cell_at_300_k_w_per_m_k": {"1": 0.888, "2": 0.894, "3": 0.932, "4": 0.934, "5": 0.909, "6": 0.859}, "thermal_diffusivity_at_300_k_mm2_per_s": 0.379, "by_temperature_w_per_m_k": {"100 K": 0.416, "150 K": 0.6, "200 K": 0.734, "250 K": 0.832, "300 K": 0.903, "400 K": 0.993, "500 K": 1.04, "600 K": 1.07}}, "minimum_thermal_conductivity": {"method": "Cahill and Pohl's formula, for comparison, with the speeds of sound from Voigt's averages of VASP's r²SCAN+rVV10 elastic constants. For those a learned potential proposed how the ions follow a strain.", "known_error": "For about 75 oxides and nitrides, the value at 300 K was a median 1.0 times the measured one, and 0.7 to 1.6 for eight in ten. Such cells' Young's moduli average about a fifth under the measured ones, so the speeds are probably a tenth low.", "longitudinal_and_transverse_speeds_km_per_s": [5.65, 2.95], "at_300_k_w_per_m_k": 1.0, "at_high_temperature_w_per_m_k": 1.2}, "thermodynamics": {"method": "Our harmonic sums over the same r²SCAN+rVV10 modes of our DFT code, at constant volume.", "known_error": "They weren't checked against measurements. They leave out anharmonicity, expansion, the glass transition and the configurational entropy.", "heat_capacity_j_per_g_k": {"100 K": 0.206, "150 K": 0.32, "200 K": 0.411, "250 K": 0.48, "300 K": 0.531, "400 K": 0.598, "500 K": 0.637, "600 K": 0.661}, "vibrational_entropy_at_300_k_j_per_k_and_mole_of_atoms": 18.4, "zero_point_energy_mev_per_atom": 73.2}, "vibrations": {"method": "Our sums over the same harmonic r²SCAN+rVV10 modes and Allen–Feldman diffusivities of our DFT code, with the cells pooled. A participation ratio is 1 where all atoms share a mode's energy equally.", "known_error": "They weren't checked against measurements. In four cells of various glasses, VASP's wavenumbers agreed within about 5 cm⁻¹ (root mean square). So small a cell describes the lowest band poorly, and overstates a localised mode's participation ratio.", "columns": ["per cent of the modes", "their mean diffusivity in mm²/s", "per cent of the conductivity at 300 K", "their mean participation ratio at Γ", "per cent of the infrared intensity at Γ, by the Born charges of every cell"], "by_wavenumber_per_cm": {"0 to 50": [1.4, 0.941, 4.8, 0.14, 0.1], "50 to 100": [6.0, 0.516, 11.1, 0.18, 0.9], "100 to 150": [7.9, 0.436, 12.1, 0.31, 2.1], "150 to 200": [8.5, 0.425, 12.3, 0.44, 3.5], "200 to 250": [8.7, 0.398, 11.3, 0.46, 5.2], "250 to 300": [8.7, 0.377, 10.3, 0.46, 6.0], "300 to 350": [8.0, 0.361, 8.6, 0.44, 8.8], "350 to 400": [7.2, 0.336, 6.7, 0.41, 8.5], "400 to 450": [6.6, 0.301, 5.2, 0.39, 8.8], "450 to 500": [5.9, 0.289, 4.1, 0.35, 7.7], "500 to 550": [5.2, 0.282, 3.2, 0.33, 9.3], "550 to 600": [4.7, 0.281, 2.6, 0.31, 8.8], "600 to 650": [4.7, 0.282, 2.4, 0.3, 9.7], "650 to 700": [3.9, 0.293, 1.8, 0.31, 7.1], "700 to 750": [3.2, 0.282, 1.3, 0.27, 5.3], "750 to 800": [3.0, 0.272, 1.0, 0.24, 3.1], "800 to 850": [3.0, 0.237, 0.8, 0.2, 2.2], "850 to 900": [2.2, 0.218, 0.5, 0.14, 1.6], "900 to 950": [1.0, 0.136, 0.1, 0.07, 1.0], "950 to 1000": [0.2, 0.091, 0.0, 0.04, 0.3]}}, "dielectric_response": {"method": "Perturbation theory in r²SCAN+rVV10 by our DFT code, on a shifted 2×2×2 mesh, with the ions' part from the harmonic modes at Γ. One soft mode can dominate that part in a cell, so these are medians over every cell.", "known_error": "These weren't themselves checked against measurements. In 356 oxide cells both constants were a median 2% above those of a method in VASP, whose static constant erred by about 25% against measured oxides. That one was 1.6 to 1.8 times too high for five of nine films with much La or Zr, and only 0.4 to 0.6 of the four highest measured constants, those of Nb₂O₅, SrTa₂O₆, LaLuO₃ and a bismuth borate.", "electronic_dielectric_constant": 4.48, "static_dielectric_constant": 21.5, "mean_born_charges_e": {"Al": 3.15, "La": 4.41, "Nb": 5.83, "O": -2.41, "Ti": 4.79}}, "run_times": ["r²SCAN+rVV10 relaxation, perturbation theory with a field and Allen–Feldman sums in our DFT code, 6 runs (98 atoms): 427 to 564 s each on 16 vCPUs (AMD EPYC)."]}